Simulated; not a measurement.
{"series": "Capture at the levels of Mo_Ga in β-Ga₂O₃", "what_changes": "the charge", "about": "These values are gathered from the members' own records, and the series may have further members that aren't given here. A pair of members is compared in the methods that have both. The methods disagree on it if two put it in opposite orders, each by more than any stated margin, and it's otherwise too close to tell if one is within that margin. Signs are counted likewise. A percentage is null where the mean size is within the margin. Agreement between methods doesn't show that they're right.", "quantities": [{"quantity": "the level above the valence band, in eV", "methods_and_checks": ["DFT, in supercells of 120 to 224 sites, with the screened hybrid HSE06, r²SCAN with 1/ε∞ of exact exchange (DD-r²SCAN), the middle-range hybrid HISS and plain r²SCAN. Each has its own band edges and its own curves, along the line between the two charges' minima. A small v is a vacancy. HSE06's levels passed their lab check, missing 55 measured ones, mostly in Si, Ge and GaN, by 0.13 eV on average (10% of the gap), while HISS's and r²SCAN's failed it. HSE06's differences within a host missed by 0.14 eV, nearly their own mean size, its only three in oxides were about 0.4 eV too shallow, and no gate oxide or silicon nitride was checked."], "members": [{"member": "(+2/+1)", "note": "It lies on site 2 of Ga's 2 kinds (6 O at a mean 2.00 Å in the crystal).", "HSE06": 2.07, "DD-r²SCAN": 2.51, "HISS": 2.38, "r²SCAN": 1.41}, {"member": "(+1/0)", "note": "It lies on site 2 of Ga's 2 kinds (6 O at a mean 2.00 Å in the crystal).", "HSE06": 3.14, "DD-r²SCAN": 3.63, "HISS": 3.58, "r²SCAN": 2.38}], "agreement": {"margin": 0.03, "all methods": {"on_each_member's_sign": {"disagree": 0}, "on_each_pair's_order": {"disagree": 0}}, "DD-r²SCAN against HSE06": {"on_each_member's_sign": {"disagree": 0}, "on_each_pair's_order": {"disagree": 0}, "mean_difference": 0.465, "mean_absolute_difference_as_percent_of_the_mean_size": 17.9, "mean_absolute_difference_in_changes_between_members_as_percent_of_their_mean_size": 4.7}, "HISS against HSE06": {"on_each_member's_sign": {"disagree": 0}, "on_each_pair's_order": {"disagree": 0}, "mean_difference": 0.375, "mean_absolute_difference_as_percent_of_the_mean_size": 14.4, "mean_absolute_difference_in_changes_between_members_as_percent_of_their_mean_size": 12.1}, "r²SCAN against HSE06": {"on_each_member's_sign": {"disagree": 0}, "on_each_pair's_order": {"disagree": 0}, "mean_difference": -0.71, "mean_absolute_difference_as_percent_of_the_mean_size": 27.3, "mean_absolute_difference_in_changes_between_members_as_percent_of_their_mean_size": 9.3}}}, {"quantity": "the mean of the two charges' relaxation energies, in eV", "methods_and_checks": ["DFT, in supercells of 120 to 224 sites, with the screened hybrid HSE06, r²SCAN with 1/ε∞ of exact exchange (DD-r²SCAN), the middle-range hybrid HISS and plain r²SCAN. Each has its own band edges and its own curves, along the line between the two charges' minima. A small v is a vacancy. These missed their lab check: 20 in HSE06, mostly in GaN, were too large by 0.17 eV on average (53% of their mean), as an offset and not a factor, though changes within a host were good to 28%."], "members": [{"member": "(+2/+1)", "note": "It lies on site 2 of Ga's 2 kinds (6 O at a mean 2.00 Å in the crystal).", "DD-r²SCAN": 1.07, "HISS": 1.11, "r²SCAN": 0.91}, {"member": "(+1/0)", "note": "It lies on site 2 of Ga's 2 kinds (6 O at a mean 2.00 Å in the crystal).", "HSE06": 0.99, "DD-r²SCAN": 1.05, "HISS": 1.08, "r²SCAN": 0.9}]}, {"quantity": "the classical barrier to capturing an electron, in eV, where the level is in the gap and the curves give one under 2.5", "methods_and_checks": ["DFT, in supercells of 120 to 224 sites, with the screened hybrid HSE06, r²SCAN with 1/ε∞ of exact exchange (DD-r²SCAN), the middle-range hybrid HISS and plain r²SCAN. Each has its own band edges and its own curves, along the line between the two charges' minima. A small v is a vacancy. These missed their lab check: half of 16 in HSE06 were 0.12 to 2.3 eV where the measured activation energy is under 0.09, so a high one doesn't show that the real capture is slow."], "members": [{"member": "(+2/+1)", "note": "It lies on site 2 of Ga's 2 kinds (6 O at a mean 2.00 Å in the crystal). HSE06's, DD-r²SCAN's, HISS's and r²SCAN's rest on an extended curve."}, {"member": "(+1/0)", "note": "It lies on site 2 of Ga's 2 kinds (6 O at a mean 2.00 Å in the crystal). HSE06's rests on an extended curve.", "HSE06": 0.0, "r²SCAN": 0.02}]}, {"quantity": "the classical barrier to capturing a hole, in eV, where the level is in the gap and the curves give one under 2.5", "methods_and_checks": ["DFT, in supercells of 120 to 224 sites, with the screened hybrid HSE06, r²SCAN with 1/ε∞ of exact exchange (DD-r²SCAN), the middle-range hybrid HISS and plain r²SCAN. Each has its own band edges and its own curves, along the line between the two charges' minima. A small v is a vacancy. These missed their lab check: half of 16 in HSE06 were 0.12 to 2.3 eV where the measured activation energy is under 0.09, so a high one doesn't show that the real capture is slow."], "members": [{"member": "(+2/+1)", "note": "It lies on site 2 of Ga's 2 kinds (6 O at a mean 2.00 Å in the crystal).", "r²SCAN": 0.08}, {"member": "(+1/0)", "note": "It lies on site 2 of Ga's 2 kinds (6 O at a mean 2.00 Å in the crystal). HSE06's, DD-r²SCAN's, HISS's and r²SCAN's rest on an extended curve."}]}]}